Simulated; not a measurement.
{"formula": "LaMg3Ag2", "space_group": "P6/mmm", "property": "orbital make-up of the electronic states", "method": {"name": "r²SCAN, with Löwdin's projections of the states", "program": "our DFT code", "known_error": "In our tests on 61 crystals, our DFT code and VASP agreed within 0.05 eV on a centre and 1 point on a share nine times in ten, but another choice of orbitals often changes a share by 10 to 60% of itself, and typically moves a centre by 0.1 eV, or by 0.3 for an early metal's d and 0.7 for a metal's p."}, "notes": ["Our DFT code projects the states on free atoms' orbitals, made orthogonal by Löwdin's method, and our own script averages over energy, so counts and shares are approximate.", "A shell's centre is the mean energy of the middle 80% of its filled states, over all its element's atoms, and its marks are the means around their 10% and 90% points. Its count includes its share of the bonds, so a formally empty shell has one too.", "Energies are from the Fermi level, and states are counted down to −12 eV, or −17 for La 5d. A shell may have gaps between its marks, so its centre is a mean and needn't be a level. Weight in a distant band can pull a mark far out, and the centre too.", "Densities of states are of both spins, and are converged to about 5%, except beside narrow peaks and in dips. Those at the Fermi level are averaged over about 0.1 eV, so beside a steep edge they take in its tail.", "The d shell of La is wide enough to take in part of the neighbours' states, so its weight in the filled states and at the Fermi level can be too high.", "The f shell of La is empty in the free atom, so its count is mixed in from other states, and its weight in the filled states and at the Fermi level depends much on the projection."], "caution": "Some of these results are doubtful; see the notes after them.", "structure": {"cell": {"a": 5.919, "c": 4.578}, "sites": [["La", "1a", 0, 0, 0], ["Mg", "3g", 0.5, 0, 0.5], ["Ag", "2c", "1/3", "2/3", 0]], "relaxed_in": "r²SCAN", "starting_structure": "a calculated one from the Alexandria database"}, "values": {"filled_shells": {"La 5d": {"electrons_per_atom": 2.7, "centre_eV": -1.38, "lower_mark_eV": -4.7, "upper_mark_eV": -0.2}, "La 4f": {"electrons_per_atom": 0.1, "centre_eV": -1.27, "lower_mark_eV": -5.0, "upper_mark_eV": -0.1}, "Ag 4d": {"electrons_per_atom": 9.8, "centre_eV": -5.21, "lower_mark_eV": -5.6, "upper_mark_eV": -4.6}}, "states_at_the_fermi_level_per_eV_per_atom": 0.66, "mean_states_per_eV_per_atom_in_ranges_from_the_fermi_level": {"−1.5 to 0 eV": 0.49, "−0.3 to 0 eV": 0.68, "0 to 0.3 eV": 0.64, "0 to 1.5 eV": 0.54}, "shares_at_the_fermi_level_percent": {"La 5d": 41, "La 4f": 4, "Ag 4d": 2, "the rest": 54}, "states_at_the_fermi_level_per_eV_per_atom_of_its_element": {"La 5d": 1.61, "La 4f": 0.15, "Ag 4d": 0.038}}, "ground_state": {"method": "r²SCAN", "program": "our DFT code", "energy_above_hull_meV_per_atom": 0, "magnetic_order": "none"}, "notes_on_the_results": {"notes": ["Within 1.5 eV of the Fermi level the density of states, per eV and atom and averaged over about 0.1 eV, is highest (1.13) at the upper end of that range. Within 1.5 eV of the Fermi level it is lowest (0.32) at the lower end of that range.", "The rest of the states lies in shells that aren't named, such as most elements' outer s, or in no orbital, as between the atoms. At the Fermi level it is so large that the named shells are a poor description. Most metals' empty p shells aren't projected on, so their neighbours' counts and shares take in part of that weight."]}, "run_times": {"this_property": ["Our DFT code, r²SCAN single point with density of states (6 atoms, 392 k-points, 2,366-point k-mesh for the density of states): 26 s on 4 vCPUs (AMD EPYC)."]}}